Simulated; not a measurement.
{"formula": "ScN", "space_group": "Fm-3m", "property": "core-level binding energy in X-ray photoemission", "of": {"line": "Sc 2p3/2"}, "method": {"name": "HSE06 without the valence electrons' spin–orbit coupling, with a core electron taken out of one atom in a supercell of 54 atoms, and the valence electrons relaxed (ΔSCF)", "program": "dft", "known_error": "In our tests without moments, this calculation in HSE06 missed 25 measured lines of B to Ti by 0.45 eV on average, mostly on the low side."}, "notes": ["The hole leaves the supercell charged. The DFT code adds 0.24 eV for its periodic images, with the electrons' permittivity of 10.2 that it gives in r²SCAN.", "Counted from the valence band's top, an energy tells as much of that top as of the atom's charge, and a spectrum that is counted from the Fermi level would lie higher.", "The energies are the calculation's own, with no measured line to set their scale. In the supercell, the DFT code's search for a lower state of the electrons was off. Satellites, vibrations and surfaces are left out."], "caution": "The crystal's structure or ground state is in some doubt; see the notes after the results.", "values": {"binding_energy_from_the_valence_band_top_eV": 398.15, "counted_from": "the valence band's top"}, "structure": {"cell": {"a": 4.498}, "sites": [["Sc", "4a", 0, 0, 0], ["N", "4b", 0.5, 0.5, 0.5]], "relaxed_in": "r²SCAN", "starting_structure": "a measured one from the Crystallography Open Database"}, "measured": ["The measured binding energy of the core level of its Sc atoms is 399.1 eV, for the 2p3/2 line, counted from the valence band's top, by x-ray photoemission, on a film (King et al., Applied Physics Letters, 2014)."], "ground_state": {"method": "r²SCAN", "program": "dft", "energy_above_hull_meV_per_atom": 0, "magnetic_order": "none"}, "notes_on_the_results": {"notes": ["The same calculation in plain r²SCAN gives 400.87 eV. Part of that difference is the core's own, and alike in all of the element's crystals.", "The remaining notes are on the crystal's structure and ground state.", "In r²SCAN, a gap as narrow as this crystal's is often half the real one, or less."]}, "run_times": {"this_property": ["HSE06 single point (2 atoms, 432 k-points): 7 s on 16 vCPUs (AMD EPYC).", "r²SCAN DFPT permittivity and Born charges with their ground state (2 atoms, 11×11×11 k-mesh, 14×14×14 k-mesh for the density and further k-points of its own for the field's response): 11 s on 4 vCPUs (AMD EPYC).", "pydefect, image-charge correction: 2 s on 4 vCPUs (AMD EPYC).", "HSE06 ΔSCF core-level binding energy from a ground state and a spin-polarised core-hole run (54 atoms, 16 k-points): 6.0 min on 16 vCPUs (AMD EPYC).", "r²SCAN single point (2 atoms, 432 k-points): 5 s on 4 vCPUs (AMD EPYC).", "r²SCAN ΔSCF core-level binding energy from a ground state and a spin-polarised core-hole run (54 atoms, 16 k-points): 27 s on 16 vCPUs (AMD EPYC).", "Together these used 1.8 vCPU-hours."]}}